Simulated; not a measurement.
{"formula": "SrSn2As2", "space_group": "R-3m", "property": "Bader charges", "method": {"name": "r²SCAN+rVV10, with Bader's analysis of the density", "program": "our DFT code", "known_error": "In our tests on over 100 crystals, our DFT code's and VASP's mean charges of an element differed by 0.01 e in the median, and by about 0.3 e at most, in perchlorates, where our DFT code's match a calculation with all the electrons."}, "notes": ["A Bader charge is not an oxidation state: in a salt it's usually smaller, and in an alloy it also counts how the atoms share the space.", "Our own script averages the atoms' charges, and gives any maximum of the density on a bond between two like atoms of a non-metal or metalloid to those atoms.", "Electrons between the atoms, as in an electride, count as an atom's unless the density has a maximum there.", "The values leave out spin–orbit coupling."], "caution": "The crystal's structure or ground state is in some doubt; see the notes after the results.", "structure": {"cell": {"a": 4.225, "c": 26.698}, "sites": [["Sr", "3a", 0, 0, 0], ["Sn", "6c", 0, 0, 0.2088], ["As", "6c", 0, 0, 0.4071]], "relaxed_in": "r²SCAN+rVV10", "starting_structure": "a measured one from the Crystallography Open Database"}, "values": {"mean_charges_e": {"Sr": 1.41, "Sn": 0.53, "As": -1.23}, "mean_basin_volumes_Å3": {"Sr": 19.7, "Sn": 25.9, "As": 33.1}}, "ground_state": {"method": "r²SCAN+rVV10", "program": "our DFT code", "energy_above_hull_meV_per_atom": 0, "magnetic_order": "none"}, "notes_on_the_results": {"notes": ["The remaining notes are on the crystal's structure and ground state.", "The ground state's bands, in r²SCAN+rVV10, touch or overlap only slightly, and that functional can close a real gap."]}, "run_times": {"this_property": ["Our DFT code, r²SCAN+rVV10 single point with Bader charges (5 atoms, 722 k-points): 9 s on 4 vCPUs (AMD EPYC)."]}}